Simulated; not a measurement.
{"formula": "C34H42Cl2N2", "space_group": "P-1", "property": "orbital make-up of the electronic states", "method": {"name": "r²SCAN+rVV10, with Löwdin's projections of the states", "program": "our DFT code", "known_error": "In our tests on 61 crystals, our DFT code and VASP agreed within 0.05 eV on a centre and 1 point on a share nine times in ten, but another choice of orbitals often changes a share by 10 to 60% of itself, and typically moves a centre by 0.1 eV, or by 0.3 for an early metal's d and 0.7 for a metal's p."}, "notes": ["Our DFT code projects the states on free atoms' orbitals, made orthogonal by Löwdin's method, and our own script averages over energy, so counts and shares are approximate.", "A shell's centre is the mean energy of the middle 80% of its filled states, over all its element's atoms, and its marks are the means around their 10% and 90% points. Its count includes its share of the bonds, so a formally empty shell has one too.", "Energies are from the valence-band top, and states are counted down to −12 eV. A shell may have gaps between its marks, so its centre is a mean and needn't be a level. Weight in a distant band can pull a mark far out, and the centre too.", "The shares of the highest filled and the lowest empty state are means over any states that are degenerate with them. Those within 0.3 eV can differ, since a flatter band nearby can outweigh that state.", "The rest of the states lies in shells that aren't named, such as most elements' outer s, or in no orbital, as between the atoms.", "The remaining notes are on the crystal's structure and ground state.", "In a crystal of molecules, the gap in r²SCAN+rVV10 was typically 35 to 45% narrower than by G₀W₀ in our tests."], "caution": "Some of these results are doubtful; see the notes after them.", "structure": {"cell": {"a": 6.253, "b": 10.129, "c": 10.949, "alpha": 83.44, "beta": 81.84, "gamma": 83.48}, "sites": [["C", "2i", 0.001, 0.334, 0.3489], ["C", "2i", 0.0395, 0.9241, 0.5034], ["C", "2i", 0.0412, 0.5238, 0.7134], ["C", "2i", 0.0557, 0.5286, 0.8509], ["C", "2i", 0.1116, 0.8203, 0.3011], ["C", "2i", 0.1838, 0.7496, 0.6636], ["C", "2i", 0.1843, 0.8927, 0.3853], ["C", "2i", 0.1995, 0.7514, 0.8022], ["C", "2i", 0.2415, 0.6099, 0.8648], ["C", "2i", 0.2363, 0.7965, 0.1884], ["C", "2i", 0.2555, 0.4575, 0.6521], ["C", "2i", 0.3871, 0.9416, 0.3544], ["C", "2i", 0.3976, 0.6817, 0.6019], ["C", "2i", 0.4412, 0.5397, 0.6647], ["C", "2i", 0.4375, 0.8457, 0.1609], ["C", "2i", 0.4559, 0.5449, 0.8025], ["C", "2i", 0.4857, 0.0818, 0.757], ["H", "2i", 0.0147, 0.3382, 0.4471], ["H", "2i", 0.046, 0.218, 0.6764], ["H", "2i", 0.0475, 0.801, 0.8467], ["H", "2i", 0.0606, 0.9405, 0.6819], ["H", "2i", 0.0923, 0.5337, 0.2967], ["H", "2i", 0.0845, 0.427, 0.8958], ["H", "2i", 0.0978, 0.4265, 0.1028], ["H", "2i", 0.1077, 0.1277, 0.4919], ["H", "2i", 0.1553, 0.2856, 0.3065], ["H", "2i", 0.1775, 0.7407, 0.1235], ["H", "2i", 0.2526, 0.6139, 0.9631], ["H", "2i", 0.2456, 0.4494, 0.5542], ["H", "2i", 0.2881, 0.3559, 0.6963], ["H", "2i", 0.3308, 0.8108, 0.812], ["H", "2i", 0.3288, 0.0434, 0.7803], ["H", "2i", 0.3891, 0.6788, 0.5031], ["H", "2i", 0.4489, 0.9993, 0.4168], ["H", "2i", 0.4058, 0.5077, 0.3796], ["H", "2i", 0.4116, 0.3972, 0.1866], ["H", "2i", 0.4911, 0.4441, 0.8475], ["H", "2i", 0.4707, 0.2579, 0.3912], ["N", "2i", 0.1499, 0.8909, 0.6132], ["Cl", "2i", 0.4012, 0.1839, 0.9785]], "relaxed_in": "r²SCAN+rVV10", "starting_structure": "a measured one from the Crystallography Open Database"}, "values": {"filled_shells": {"C 2p": {"electrons_per_atom": 2.9, "centre_eV": -4.71, "lower_mark_eV": -9.2, "upper_mark_eV": -1.6}, "H 1s": {"electrons_per_atom": 0.7, "centre_eV": -5.22, "lower_mark_eV": -10.0, "upper_mark_eV": -1.9}, "N 2p": {"electrons_per_atom": 3.8, "centre_eV": -3.76, "lower_mark_eV": -8.6, "upper_mark_eV": 0.0}, "Cl 3p": {"electrons_per_atom": 5.1, "centre_eV": -3.5, "lower_mark_eV": -6.8, "upper_mark_eV": -1.8}}, "shares_within_0.3_eV_of_the_valence_band_top_percent": {"N 2p": 57, "C 2p": 25, "H 1s": 9, "Cl 3p": 1, "the rest": 8}, "shares_within_0.3_eV_of_the_conduction_band_bottom_percent": {"C 2p": 88, "H 1s": 2, "Cl 3p": 1, "N 2p": 1, "the rest": 8}, "shares_of_the_highest_filled_state_percent": {"N 2p": 68, "C 2p": 17, "H 1s": 7, "the rest": 8}, "shares_of_the_lowest_empty_state_percent": {"C 2p": 85, "H 1s": 3, "Cl 3p": 2, "N 2p": 1, "the rest": 9}}, "ground_state": {"method": "r²SCAN+rVV10", "program": "our DFT code", "energy_above_hull_meV_per_atom": 142, "magnetic_order": "none"}, "notes_on_the_results": {"notes": ["What a shell has below the lowest energy that is counted, as in the 2s bands of N, O and F, is left out, so its count can be short. That limit may run through a band here, so the marks and centres of H 1s may depend on it."]}, "run_times": {"this_property": ["Our DFT code, r²SCAN+rVV10 single point with density of states (80 atoms, 36 k-points, 324-point k-mesh for the density of states): 2.8 min on 16 vCPUs (AMD EPYC)."]}}